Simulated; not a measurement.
{"formula": "RbHoSiSe4", "space_group": "P2_1/m", "property": "electric field gradients and quadrupole couplings", "method": {"name": "r²SCAN+rVV10", "program": "our DFT code", "known_error": "In our tests on 74 crystals, 83 quadrupole couplings of various elements lay typically 10% from the measured ones, and within 25% four times in five, though small ones can be far off."}, "notes": ["The gradients are for atoms at rest. Vzz is the tensor's principal value of largest size. A coupling is the size of eQVzz/h, for the isotope's tabulated quadrupole moment Q (Stone, IAEA, INDC(NDS)-0833, 2021). A site's number counts its element's sites in the structure's order.", "Any hyperfine field from the 4f moments of Ho is left out.", "The remaining notes are on the crystal's structure and ground state.", "Ho is calculated as trivalent, with its 4f electrons held in the core, so their moment and levels are left out. Its PAW file is pslibrary's, regenerated with an added f projector that was set by agreement with VASP.", "The gap in r²SCAN+rVV10 is usually too narrow, but the 4f levels that are left out, above all Pr's and Tb's, can really lie inside a wide gap, and make the real one narrower still."], "caution": "Some of these results are doubtful; see the notes after them.", "structure": {"cell": {"a": 6.559, "b": 6.903, "c": 9.181, "beta": 108.85}, "sites": [["Rb", "2e", 0.2492, 0.25, 0.441], ["Ho", "2e", 0.2712, 0.25, 0.9494], ["Si", "2e", 0.7171, 0.25, 0.8296], ["Se", "2e", 0.911, 0.25, 0.6684], ["Se", "2e", 0.9303, 0.25, 0.0769], ["Se", "4f", 0.4856, 0.5052, 0.7913]], "relaxed_in": "r²SCAN+rVV10", "starting_structure": "a calculated one from the Alexandria database"}, "values": {"sites": {"Rb": {"Vzz_1e21_V_per_m2": 2.47, "asymmetry": 0.0, "Vzz_axis": "at 63° to its shortest bond (to Se)", "isotope": "87Rb", "quadrupole_coupling_size_MHz": 7.97, "highest_NQR_line_MHz": 3.98}, "Ho": {"Vzz_1e21_V_per_m2": null}, "Si": {"Vzz_1e21_V_per_m2": -0.79, "asymmetry": 0.73}, "Se1": {"Vzz_1e21_V_per_m2": 25.9, "asymmetry": 0.34}, "Se2": {"Vzz_1e21_V_per_m2": 22.2, "asymmetry": 0.07}, "Se3": {"Vzz_1e21_V_per_m2": 21.9, "asymmetry": 0.03}}}, "ground_state": {"method": "r²SCAN+rVV10", "program": "our DFT code", "energy_above_hull_meV_per_atom": 0, "magnetic_order_without_4f_moments": "none"}, "notes_on_the_results": {"notes": ["In 10²¹ V/m², Vzz comes out as +12.6 (asymmetry 0.98) at Ho. That isn't given as a value, since the 4f electrons are frozen as a round shell, which leaves out their own gradient.", "Where the asymmetry is near 1, Vzz's sign and axis say little."]}, "run_times": {"this_property": ["Our DFT code, r²SCAN+rVV10 single point with electric field gradients (14 atoms, 96 k-points): 7 s on 16 vCPUs (AMD EPYC)."]}}